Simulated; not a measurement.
{"property": "core-level binding energies and their shifts (XPS)", "surface": "bare Co(0001)", "species": "SiH3(NiPr2) ((diisopropylamino)silane), after a reaction on the surface. It is split into C6H15NSi (bonded to the surface's Co) and 2 × H (bonded to the surface's Co). Within the adsorbate 2 Si–H bonds opened.", "structure_from": "r²SCAN+rVV10 in our DFT code relaxed it, after a search with a learned potential. That search was for the whole adsorbate and met this product on the way, so other products may lie lower, and the barrier to it wasn't calculated. In that functional it lies at -3.18 eV from the clean slab and the free adsorbate.", "series": ["Core levels of the products of the adsorption of the monoaminosilanes on bare Co(0001), changing the amino group", "Core levels of the products of the adsorption of SiH3(NiPr2) on the close-packed faces of bare metals, changing the metal", "Core levels of the products of the adsorption of SiH3(NiPr2) on the metals, nitrides and oxides that meet in selective deposition, changing the surface"], "slab": "The slab was cut from the bulk crystal, with 4 atomic layers. The lowest 2 are held at the bulk's places. Here its cell has 64 Co, Si, 17 H, 6 C and N in all, on 0.84 nm², which makes 1.19 of the added species per nm².", "definition": "A binding energy is the energy that takes one electron out of that atom's core shell, with the other electrons relaxed and the nuclei held, as in the main line of an X-ray photoelectron spectrum (XPS). It counts from the Fermi level. For a shift from a gas, the clean face's work function is added. A shift is this line less the other, so that a positive one is a higher binding energy. Its initial-state part is the change in the depth of the shell's Kohn–Sham level without a hole, and its final-state part is the rest, which is negative where the hole is better screened. Satellites, multiplets and vibrations are left out.", "method": "Plane-wave PAW DFT in VASP 6.6.1, in r²SCAN, RPBE and PBEsol, all on that one structure, with a cutoff of 450 eV, real-space projectors, Gaussian smearing of 0.15 eV, a shifted 3×3 mesh, and the Coulomb kernel cut off across the vacuum. The PAW files are Co, Si_GW, H, C and N_GW. Each energy is the difference of two self-consistent total energies, with and without the hole (ΔSCF). The hole is spherical and has no spin, and the rest of the core is frozen. The runs are spin-polarised, with a free moment. The electron goes to the Fermi level. Our own classical correction, for a charge and its mirror image with the calculated dipole, takes out the repulsion of the hole's periodic images. Charges are Bader's, from critic2, and count the hole's own. They're only a rough guide to a shift, since a hole makes its atom's basin swell, and the border between two atoms of one element moves easily. So a species' gain of Bader electrons overstates what the hole draws from the slab, most of all where its atom is bonded to the surface. A bond here is a distance within about 0.4 Å of the sum of two covalent radii. For H that is 0.3 Å, so a line's fragment may be named without an H that bridges to the surface.", "scale": "The calculation gives only differences, so each functional is made to match one measured line of each element, which no shift depends on: Si 2p3/2 at 107.1 eV in SiH4 gas (our estimate from the 107.3 eV that Ozaki et al., 2016 give for Si 2p, which we take for the doublet's centre); N 1s at 405.52 eV in NH3 gas (as given by Jana and Herbert, 2023); C 1s at 290.84 eV in CH4 gas (as given by Wang and Chong, 2025); Co 2p3/2 at 778.06 eV from the Fermi level in CoTe₂ (as given by Shelke et al., 2025).", "known_errors": "Our lab check was on faces of metals, clean and with atoms or small molecules. r²SCAN missed 19 measured shifts of the substrate's own top atoms by 0.07 eV on average, or 20% of their mean size (RPBE by 0.06 eV and PBEsol by 0.06 eV), and by 0.1 at most, and had the right sign in 15 of the 15 of 0.2 eV or more. It missed 34 binding energies by 0.20 eV on average, or 0.05% (RPBE by 0.26 eV and PBEsol by 0.27 eV), and by 0.7 at most. In a change of those from one species or surface to another it missed by 0.29 eV, or 23% of the changes' mean size. That met our own marks. It had no case like this one, with such a species on this sort of substrate, so these values' errors may be larger. The scale of Co is set in a metallic crystal, and carries over to other materials less well. On such scales r²SCAN's binding energies of gases were off from measurements by -0.1 to +0.1 eV for Sn, -1.2 to -0.3 eV for Ti, -1.1 to -0.3 eV for Cr, +0.3 to +0.4 eV for Fe and +0.2 to +0.9 eV for Co (at most 0.3%), and no other element was tested. A distance between such a line and another element's has that error too, and shifts between like compounds should be surer. On the molecules by which we chose the PAW files, r²SCAN's shifts differed on average from those of all-electron PySCF, whose whole core relaxes, by 0.18 eV for Si (7%; 6 molecules; 0.11 eV in the final-state part alone), 0.04 eV for N (1%; 8 molecules; 0.02 eV in the final-state part alone), 0.05 eV for C (1%; 10 molecules; 0.03 eV in the final-state part alone) and 0.04 eV for Co (5%; 2 molecules; 0.17 eV in the final-state part alone). In tests on Al, Cu or Ru, a line moved by 0.02 eV on average and 0.07 at most with the holes twice as far apart, at the same coverage (6 holes, in PBEsol); by 0.01 eV on average and 0.02 at most with a finer k-mesh (6 holes, in PBEsol); by 0.04 eV on average and 0.14 at most with a cutoff of 600 eV and exact projectors (6 holes, in r²SCAN). At the top of a tall species the holes' distance moved one by 0.11 eV. No thicker slab of a metal was tested. No shift of a surface species from a free molecule was checked against measurements, and such a one also has the error of the face's vacuum level. The lines are for this coverage, and include the field of the species in the other cells. In three PBEsol tests outside metals, a quarter of the coverage moved a line by 0.14 to 0.37 eV, or 14 to 27% of the species' change to the vacuum level. A line also depends on its structure: bonds 0.02 Å shorter moved one molecule's Hf 4f by 0.22 eV.", "substrate": {"about": "Its own lines are of a hole in a supercell of 36 atoms of the bulk crystal, at the slab's calculated lattice. The scales' crystals have lattices of their own, so even a pure metal's line can differ a little from the one that sets its scale.", "binding_energy_eV": {"Co 2p3/2": {"r²SCAN": 778.42, "RPBE": 778.29, "PBEsol": 778.35}}, "clean_face's_work_function_eV": {"r²SCAN": 5.01, "RPBE": 4.78, "PBEsol": 5.1}, "work_function_with_the_species_in_r²SCAN_eV": 3.7}, "lines": [{"line": "Si 2p3/2", "atom": "Si1", "which_is": "Si in C6H15NSi, bonded to H and N, and to 3 Co of the surface", "atoms_like_it_with_itself": 1, "bond_lengths_ang": {"H": [1.68], "N": [1.69], "surface Co": [2.2, 2.21, 2.29]}, "height_over_the_clean_face's_outermost_heavy_atom_ang": 1.8, "binding_energy_eV": {"r²SCAN": 99.71, "RPBE": 99.76, "PBEsol": 99.81}, "shifts": [{"from": "free SiH3(NiPr2)'s Si bonded to 3 H and N", "eV": {"r²SCAN": -1.68, "RPBE": -1.81, "PBEsol": -1.47}, "initial-state_part_in_r²SCAN_eV": 1.65, "final-state_part_in_r²SCAN_eV": -3.33}], "in_r²SCAN": {"bader_charge_without_and_with_the_hole_e": [1.59, 0.77], "species'_gain_of_bader_electrons_with_the_hole": 1.34, "correction_for_the_hole's_images_already_included_eV": -0.01}}, {"line": "N 1s", "atom": "N2", "which_is": "N in C6H15NSi, bonded to 2 C and Si", "atoms_like_it_with_itself": 1, "bond_lengths_ang": {"C": [1.48, 1.48], "Si": [1.69]}, "height_over_the_clean_face's_outermost_heavy_atom_ang": 3.4, "doubt": "With a hole in every cell the work function is under 2 eV, so the species probably draws too many electrons. In one such test, putting the holes twice as far apart cut those by 30%, and the line by 0.11 eV.", "binding_energy_eV": {"r²SCAN": 398.27, "RPBE": 398.31, "PBEsol": 398.4}, "shifts": [{"from": "free SiH3(NiPr2)'s N bonded to 2 C and Si", "eV": {"r²SCAN": -0.34, "RPBE": -0.5, "PBEsol": -0.31}, "initial-state_part_in_r²SCAN_eV": 1.87, "final-state_part_in_r²SCAN_eV": -2.21}], "in_r²SCAN": {"bader_charge_without_and_with_the_hole_e": [-1.56, -1.34], "species'_gain_of_bader_electrons_with_the_hole": 0.73, "correction_for_the_hole's_images_already_included_eV": -0.15}}, {"line": "C 1s", "atom": "C3", "which_is": "C in C6H15NSi, bonded to H, N and 2 C", "atoms_like_it_with_itself": 2, "bond_lengths_ang": {"H": [1.1], "N": [1.48], "C": [1.52, 1.52]}, "height_over_the_clean_face's_outermost_heavy_atom_ang": 3.8, "doubt": "With a hole in every cell the work function is under 2 eV, so the species probably draws too many electrons. In one such test, putting the holes twice as far apart cut those by 30%, and the line by 0.11 eV.", "binding_energy_eV": {"r²SCAN": 285.98, "RPBE": 286.01, "PBEsol": 285.97}, "shifts": [{"from": "free SiH3(NiPr2)'s C bonded to H, N and 2 C", "eV": {"r²SCAN": -0.36, "RPBE": -0.49, "PBEsol": -0.35}, "initial-state_part_in_r²SCAN_eV": 1.27, "final-state_part_in_r²SCAN_eV": -1.63}], "in_r²SCAN": {"bader_charge_without_and_with_the_hole_e": [0.39, -0.73], "species'_gain_of_bader_electrons_with_the_hole": 0.57, "range_of_the_like_atoms'_initial-state_shifts_from_this_one_eV": [0.0, 0.07], "correction_for_the_hole's_images_already_included_eV": -0.22}}, {"line": "C 1s", "atom": "C4", "which_is": "C in C6H15NSi, bonded to 3 H and C", "atoms_like_it_with_itself": 4, "bond_lengths_ang": {"H": [1.09, 1.09, 1.09], "C": [1.52]}, "height_over_the_clean_face's_outermost_heavy_atom_ang": 4.5, "doubt": "With a hole in every cell the work function is under 2 eV, so the species probably draws too many electrons. In one such test, putting the holes twice as far apart cut those by 30%, and the line by 0.11 eV. The hole draws much of an electron from the slab, although it lies over 4 Å above the surface. That state may be weak in a spectrum, whose main line would then lie higher.", "binding_energy_eV": {"r²SCAN": 285.32, "RPBE": 285.33, "PBEsol": 285.22}, "shifts": [{"from": "free SiH3(NiPr2)'s C bonded to 3 H and C", "eV": {"r²SCAN": 0.03, "RPBE": -0.15, "PBEsol": -0.01}, "initial-state_part_in_r²SCAN_eV": 1.19, "final-state_part_in_r²SCAN_eV": -1.16}], "in_r²SCAN": {"bader_charge_without_and_with_the_hole_e": [-0.01, -1.13], "species'_gain_of_bader_electrons_with_the_hole": 0.56, "correction_for_the_hole's_images_already_included_eV": -0.2}}, {"line": "Co 2p3/2", "atom": "Co5", "which_is": "surface Co bonded to H and 9 Co, and to Si of the species", "atoms_like_it_with_itself": 3, "bond_lengths_ang": {"H": [1.66], "Co": "2.43 to 2.60", "species Si": [2.2]}, "height_over_the_clean_face's_outermost_heavy_atom_ang": 0.1, "doubt": "The atom has a moment, so its measured line is split by the hole's spin, and this is only about the mean of those parts.", "binding_energy_eV": {"r²SCAN": 778.37, "RPBE": 778.29, "PBEsol": 778.32}, "shifts": [{"from": "the substrate's own line", "eV": {"r²SCAN": -0.04, "RPBE": 0.0, "PBEsol": -0.03}, "initial-state_part_in_r²SCAN_eV": -0.15, "final-state_part_in_r²SCAN_eV": 0.11}], "in_r²SCAN": {"bader_charge_without_and_with_the_hole_e": [-0.17, -0.2], "moment_without_and_with_the_hole_muB": [1.36, 0.24], "range_of_the_like_atoms'_initial-state_shifts_from_this_one_eV": [-0.04, 0.04], "correction_for_the_hole's_images_already_included_eV": 0.0}}, {"line": "Co 2p3/2", "atom": "Co6", "which_is": "surface Co bonded to H and 9 Co", "atoms_like_it_with_itself": 4, "bond_lengths_ang": {"H": [1.76], "Co": "2.39 to 2.48"}, "height_over_the_clean_face's_outermost_heavy_atom_ang": 0.0, "doubt": "The atom has a moment, so its measured line is split by the hole's spin, and this is only about the mean of those parts.", "binding_energy_eV": {"r²SCAN": 778.38, "RPBE": 778.19, "PBEsol": 778.23}, "shifts": [{"from": "the substrate's own line", "eV": {"r²SCAN": -0.03, "RPBE": -0.1, "PBEsol": -0.12}, "initial-state_part_in_r²SCAN_eV": -0.05, "final-state_part_in_r²SCAN_eV": 0.02}], "in_r²SCAN": {"bader_charge_without_and_with_the_hole_e": [0.06, -0.06], "moment_without_and_with_the_hole_muB": [1.82, 0.49], "correction_for_the_hole's_images_already_included_eV": 0.0}}], "agreement_of_the_functionals": {"shifts_whose_sign_they_agree_on": 3, "shifts_whose_sign_they_disagree_on": 0, "other_shifts_within_0.1_eV_of_zero_in_one_or_more": 3, "their_mean_span": "0.16 eV, or 39% of the shifts' mean size"}, "clean_face's_top_atoms'_binding_energies_in_r²SCAN_eV": ["Co bonded to 9 Co, 0.0 Å deep: 778.28", "Co bonded to 12 Co, 1.9 Å deep: 778.47"], "structure": {"about": "In Å, with z along the outward normal. The atoms with lines are numbered, and the rest of the species and the slab's nearest atoms follow.", "cell_ang": [[9.853, 0.0, 0.0], [-4.927, 8.533, 0.0], [0.0, 0.0, 22.0]], "atoms": ["Si1 0.00 0.00 0.00", "N2 -0.03 -0.31 1.66", "C3 0.05 -1.73 2.06", "C4 -1.23 -2.20 2.74", "Co5 1.16 -0.82 -1.68", "Co6 3.61 -0.78 -1.73", "H -0.18 1.67 -0.05", "C 1.31 -2.01 2.88", "C -0.18 0.70 2.73", "C 1.00 1.67 2.73", "C -1.52 1.42 2.64", "H -1.40 -1.68 3.69", "H -2.09 -2.04 2.09", "H -1.16 -3.27 2.96", "H 0.15 -2.30 1.12", "H 1.29 -1.48 3.83", "H 2.20 -1.71 2.32", "H 1.38 -3.08 3.09", "H -0.16 0.14 3.67", "H 0.92 2.36 3.58", "H 1.02 2.27 1.82", "H 1.95 1.13 2.81", "H -2.34 0.71 2.64", "H -1.64 2.10 3.49", "H -1.58 2.02 1.72", "Co -0.09 1.46 -1.65", "H 2.34 -1.49 -0.73", "Co -1.36 -0.80 -1.66", "Co 4.81 -0.07 -3.67", "Co 3.58 -2.19 -3.68", "Co 2.35 -0.06 -3.68", "Co 2.36 -2.93 -1.74", "Co 6.04 -0.79 -1.73", "Co -0.11 -0.06 -3.61", "Co 1.12 -2.20 -3.70", "Co -0.12 -2.90 -1.76", "Co 4.80 1.35 -1.76", "Co 4.84 -2.91 -1.76", "Co 2.36 1.35 -1.76", "H -2.59 -0.14 -0.69", "Co -1.35 3.51 -1.77", "Co 1.14 3.52 -1.77", "Co 7.26 1.35 -1.73", "Co 6.05 -2.19 -3.68", "Co 3.58 2.07 -3.68", "Co -1.34 -2.19 -3.69", "Co 1.12 2.06 -3.68"]}, "run_times": ["the ground state of a slab in VASP, in PBEsol and then RPBE and then r²SCAN (89 atoms): 5,905 s on 16 vCPUs (AMD EPYC).", "a core hole of a slab in VASP, in PBEsol and then RPBE and then r²SCAN, 6 runs (89 atoms): 4,224 to 8,612 s each on 16 vCPUs (AMD EPYC, Intel Xeon)."]}